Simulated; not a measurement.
{"formula": "Pt4GaGe", "space_group": "P4/mmm", "property": "relaxed structure and formation energy", "method": {"name": "r²SCAN", "program": "our DFT code", "known_error": "On alloys and other crystals with few anions or none in our tests, it missed measured formation enthalpies by 0.05 eV per atom and volumes by 1.5% on average. Its competing phases and elements may have used any of our builds. Put on one zero, their energies agreed within 0.13 meV per atom in nine of ten, but about one magnetic run in fifty ended in another state."}, "notes": ["A learned potential took the relaxation's first steps, and DFT finished it. No distortion of lower symmetry was looked for, except any that an order of spins or orbitals brings, so the crystal may be unstable against one.", "The values with spin–orbit coupling rest on a further run, with no atom moved. All the others leave it out. In our tests on six compounds, our DFT code and VASP differed by 0.01 eV per atom on average in the coupling's effect on the formation energy.", "The hull is built from a list of measured and predicted phases of these elements, in the same method. Most of those were relaxed by a learned potential and then loosely by DFT, which in a few left the potential's cell as it was.", "In our tests the cohesive energies of 22 transition metals missed by 0.4 eV per atom on average, and a compound carries its elements' errors in proportion.", "The states at the Fermi level are averaged over about 0.1 eV.", "The formation energy is relative to fcc Pt, α-Ga and diamond Ge.", "Our list of phases has no other structure of this formula, so none was compared."], "values": {"formation_energy_eV_per_atom": -0.518, "energy_above_hull_meV_per_atom": 0, "cohesive_energy_eV_per_atom": 5.43, "band_gap_eV": 0.0, "states_at_fermi_level_per_eV_per_atom": 0.14, "unenhanced_sommerfeld_coefficient_mJ_per_K2_per_mol_of_atoms": 0.33, "density_g_per_cm3": 15.59, "volume_Å3_per_atom": 16.38, "magnetic_order": "none", "formation_energy_with_spin_orbit_eV_per_atom": -0.476, "band_gap_with_spin_orbit_eV": 0.0, "states_at_fermi_level_with_spin_orbit_per_eV_per_atom": 0.15, "dimensions_of_bonding": 3, "is_polar": false, "nearest_neighbours_Å": {"Pt–Ge": 2.51, "Pt–Ga": 2.52}, "neighbours": {"Pt": "2 Ge at 2.51 Å, 2 Ga at 2.52 Å and 6 Pt (1 at 2.89, 4 at 2.91 and 1 at 2.92 Å)", "Ga": "8 Pt at 2.52 Å [cube]", "Ge": "8 Pt at 2.51 Å [cube]"}, "lowest_mixture_of_other_formulas": [{"formula": "Pt2Ge", "space_group": "I4/mmm", "share_of_atoms": 0.5, "formation_energy_eV_per_atom": -0.428, "structure_is_by_analogy": true}, {"formula": "Pt2Ga", "space_group": "Pnma", "share_of_atoms": 0.5, "formation_energy_eV_per_atom": -0.576, "structure_is_by_analogy": true}], "energy_above_that_mixture_meV_per_atom": -16}, "structure": {"cell": {"a": 4.112, "c": 5.812}, "sites": [["Pt", "4i", 0, 0.5, 0.2512], ["Ga", "1a", 0, 0, 0], ["Ge", "1d", 0.5, 0.5, 0.5]], "relaxed_in": "r²SCAN", "before_relaxation": {"source": "a guess, made by putting other elements into another crystal's structure, and relaxing or resizing it with learned potentials", "space_group": "P4/mmm", "cell": {"a": 4.112, "c": 5.818}, "sites": [["Pt", "4i", 0, 0.5, 0.2509], ["Ga", "1a", 0, 0, 0], ["Ge", "1d", 0.5, 0.5, 0.5]]}}, "notes_on_the_results": {"notes": ["The relaxed crystal is itself among the listed phases, one built by analogy with a form of Pt₄GeSi.", "No lower state came from starting with parallel spins."]}, "run_times": {"relaxation_and_ground_state": ["The learned potential PET-MAD, first guess at the structure, which DFT may not use (6 atoms): 17 s on 4 vCPUs (AMD EPYC).", "Our DFT code, r²SCAN single point, 5 runs (6 atoms): from 7 s (96 k-points, spin-polarised) to 13 s (864 k-points) on 4 vCPUs (AMD EPYC), summing to 49 s.", "Our DFT code, r²SCAN relaxation (6 atoms, 392 k-points, 4 steps): 11 s on 4 vCPUs (AMD EPYC).", "Our DFT code, r²SCAN relaxation (6 atoms, 864 k-points, 4 steps): 8 s on 16 vCPUs (AMD EPYC).", "Our DFT code, r²SCAN single point with band energies (6 atoms, 490 k-points, bands at 205 k-points): 12 s on 4 vCPUs (AMD EPYC).", "Our DFT code, r²SCAN single point with density of states (6 atoms, 245 k-points, 1,960-point k-mesh for the density of states): 11 s on 4 vCPUs (AMD EPYC).", "Our DFT code, r²SCAN+SOC single point with density of states (6 atoms, 245 k-points, 1,960-point k-mesh for the density of states): 17 s on 16 vCPUs (AMD EPYC).", "Together these used 13 vCPU-minutes."]}}